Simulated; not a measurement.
{"material": "ZrRu on 4H-SiC(0001)", "family": "contacts to silicon carbide", "design": {"semiconductor": "4H-SiC", "face": "(0001)", "contact": "ZrRu"}, "name": "ZrRu on 4H-SiC(0001)", "semiconductor": "4H-SiC", "semiconductor_face": "(0001)", "contact": "ZrRu", "contact_structure": "relaxed from COD 1539013", "contact_space_group": "Pm-3m", "spin": "none, so any magnetic order is left out", "terminating_element": null, "segregated_element": null, "method": "Periodic cells of alternating semiconductor and contact, each with two interfaces and its own orientation of the contact, which takes the strain. The learned potential PET-MAD chose each cell's endings and arrangement. Our DFT code then relaxed all but the semiconductor's middle in r²SCAN (PAW, 480 eV). A barrier joins r²SCAN's Fermi level to the bulk's HSE06 band edges through the electrostatic potential in that middle, with spin–orbit coupling in the valence edge. It is the named face's, and the interface energy is the mean of that face's and the opposite one's. The interface energy is against the bulk semiconductor and the strained contact, whose strain energy is the learned potential's, at the chemical potentials given, which are in the middle of any range that is left free, and against the pure element for any added atoms. That with no reservoir has each cell at the potentials that favour it least, of those that the two crystals allow. A relaxation has settled once its forces are under 0.12 eV/Å and the next step promises under 0.03 eV, or once they are under 0.35 eV/Å and two steps have gained under 0.03 eV.", "check_against_measurements": {"summary": "This method failed its comparison with measurements on such contacts. Against 8 published barriers of cleanly laid or reacted contacts on bare 6H-SiC, it was 0.39 eV off (root mean square), and 0.18 eV too high on average. Seven more, on oxygen-covered 3C-SiC, were 0.71 eV too low. Over all 15, the difference between two contacts was 0.51 eV off, which is worse than the 0.41 eV of predicting none, and had the right sign in only 12 of 23 pairs that differ by 0.2 eV or more. Most compounds, and interface energies, are unchecked. The calculated gaps are 0.11 to 0.14 eV under the measured ones in Hara's thesis (Kyoto University). So these values are this method's, and aren't known to be a real contact's.", "properties": {}}, "notes": ["on this polar face the barrier is rough, as the potential's slope in the semiconductor's middle is followed in a straight line to the face", "every interface is clean and at 0 K; the search lets the outer 3 to 4 Å of each crystal mix, which for a reactive metal can take up most or all of the contact, as that may be only 11 Å thick", "the search is short and can miss the lowest arrangement, and the barriers have no image lowering or band bending", "the k-mesh is shifted to leave out the zone's centre, so states at a band's very edge aren't sampled; a negative barrier means that the Fermi level lies in the band, and its size is rough", "VASP supplied the band edges' small steps from the k-mesh to the true extrema, and the spin–orbit shift", "the search could add or remove outer atoms, so the element that meets the contact needn't be the one that usually ends this face"], "electron_barrier_eV": 1.85, "hole_barrier_eV": 1.29, "hse06_band_gap_eV": 3.14, "interface_energy_J_per_m2": 1.89, "interface_energy_with_no_reservoir_J_per_m2": 2.26, "values_are": "means over the cells", "cells_without_a_result": 0, "barrier_standard_error_eV": 0.19, "barrier_standard_error_is": "from the 0.27 eV by which such a contact's cells usually scatter", "chemical_potentials_against_the_elements_eV": {"Si": -0.36, "C": -0.36, "Zr": -0.73, "Ru": -0.73}, "cells": [{"contact_face": "(111)", "contact_strains_percent": [1.9, 1.9], "area_angstrom2": 57.4, "formula": "C56Ru18Si62Zr18", "electron_barrier_eV": 2.0, "hole_barrier_eV": 1.13, "interface_energy_J_per_m2": 1.92, "rough_electron_barrier_at_the_opposite_face_eV": 1.62, "k_mesh": [4, 4, 1], "largest_force_eV_per_angstrom": 0.07, "relaxation_settled": true, "thickest_mixed_layer_angstrom": 1.3, "contact_atoms": 36, "contact_atoms_over_3.6_angstrom_from_the_semiconductors": 19, "structure_from_the_learned_potential": {"lattice_angstrom": [[-1.538, 7.991, 0.0], [-6.152, -5.327, 0.0], [2.173, 4.292, 33.263]], "species": ["Ru", "Ru", "Ru", "Zr", "Zr", "Zr", "Ru", "Ru", "Ru", "Si", "Zr", "Zr", "Si", "Si", "Si", "Si", "Si", "C", "C", "C", "C", "C", "C", "C", "Si", "Si", "Si", "Si", "Si", "Si", "Si", "C", "C", "C", "C", "C", "C", "C", "Si", "Si", "Si", "Si", "Si", "Si", "Si", "C", "C", "C", "C", "C", "C", "C", "Si", "Si", "Si", "Si", "Si", "Si", "Si", "C", "C", "C", "C", "C", "C", "C", "Si", "Si", "Si", "Si", "Si", "Si", "Si", "C", "C", "C", "C", "C", "C", "C", "Si", "Si", "Si", "Si", "Si", "Si", "Si", "C", "C", "C", "C", "C", "C", "C", "Si", "Si", "Si", "Si", "Si", "Si", "Si", "C", "C", "C", "C", "C", "C", "C", "Si", "Si", "Si", "Si", "Si", "Si", "Si", "C", "C", "C", "C", "C", "C", "C", "Si", "Si", "Si", "Si", "Si", "Si", "Zr", "Si", "Ru", "Ru", "Ru", "Zr", "Zr", "Zr", "Ru", "Ru", "Ru", "Zr", "Zr", "Zr", "Ru", "Ru", "Ru", "Zr", "Zr", "Zr", "Ru", "Ru", "Ru", "Zr", "Zr", "Zr"], "cartesian_positions_angstrom": [[-5.233, -2.507, -13.426], [-2.179, 6.41, -13.243], [-3.743, 1.922, -13.222], [-1.137, 1.016, -12.481], [-4.109, 4.583, -12.39], [-5.857, 0.268, -12.28], [-1.527, 3.529, -11.599], [-3.368, -0.786, -11.582], [-6.268, 3.102, -11.313], [-5.214, -2.384, -11.139], [-3.341, 1.877, -10.321], [-2.73, 6.777, -10.226], [-4.714, 4.461, -9.816], [-0.396, 1.538, -9.802], [-1.045, 4.642, -9.661], [-6.114, 1.507, -9.616], [-4.685, -0.521, -9.604], [-3.093, 1.776, -7.927], [-6.19, -3.559, -7.919], [-4.65, 4.452, -7.923], [-1.515, -0.912, -7.905], [-1.499, 4.442, -7.844], [-4.588, -0.872, -7.786], [-6.147, 1.766, -7.774], [-1.582, 0.861, -7.3], [-3.073, 3.527, -7.312], [-3.033, -1.763, -7.263], [-6.18, 3.559, -7.265], [-6.134, -1.796, -7.226], [-1.556, 6.224, -7.202], [-4.576, 0.92, -7.19], [-1.543, 0.885, -5.37], [-3.079, 3.557, -5.387], [-6.148, -1.786, -5.342], [-1.54, 6.213, -5.322], [-3.069, -1.782, -5.357], [-4.606, 0.892, -5.315], [-6.157, 3.56, -5.365], [-6.161, -3.559, -4.727], [-1.542, 4.435, -4.727], [-4.607, -0.893, -4.722], [-6.151, 1.779, -4.72], [-1.541, -0.885, -4.725], [-3.067, 1.781, -4.729], [-4.612, 4.44, -4.734], [-6.152, -3.552, -2.836], [-1.538, 4.44, -2.836], [-4.614, -0.888, -2.836], [-6.152, 1.776, -2.836], [-1.538, -0.888, -2.836], [-3.076, 1.776, -2.836], [-4.614, 4.44, -2.836], [-4.614, -2.664, -2.205], [-6.152, 0.0, -2.205], [-3.076, 0.0, -2.205], [-4.614, 2.664, -2.205], [0.0, 0.0, -2.205], [-1.538, 2.664, -2.205], [-3.076, 5.327, -2.205], [-4.614, -2.664, -0.312], [-6.152, 0.0, -0.312], [-3.076, 0.0, -0.312], [-4.614, 2.664, -0.312], [0.0, 0.0, -0.312], [-1.538, 2.664, -0.312], [-3.076, 5.327, -0.312], [-6.152, -3.552, 0.312], [-1.538, 4.44, 0.312], [-4.614, -0.888, 0.312], [-6.152, 1.776, 0.312], [-1.538, -0.888, 0.312], [-3.076, 1.776, 0.312], [-4.614, 4.44, 0.312], [-6.152, -3.552, 2.199], [-1.538, 4.44, 2.199], [-4.614, -0.888, 2.199], [-6.152, 1.776, 2.199], [-1.538, -0.888, 2.199], [-3.076, 1.776, 2.199], [-4.614, 4.44, 2.199], [-1.538, 0.888, 2.83], [-3.076, 3.552, 2.83], [-6.152, -1.776, 2.83], [-1.538, 6.215, 2.83], [-3.076, -1.776, 2.83], [-4.614, 0.888, 2.83], [-6.152, 3.552, 2.83], [-1.536, 0.897, 4.726], [-3.083, 3.55, 4.726], [-6.148, -1.772, 4.722], [-1.537, 6.217, 4.719], [-3.074, -1.778, 4.722], [-4.606, 0.884, 4.726], [-6.154, 3.554, 4.722], [-6.148, -3.541, 5.36], [-1.542, 4.436, 5.341], [-4.606, -0.894, 5.361], [-6.145, 1.775, 5.34], [-1.539, -0.88, 5.341], [-3.075, 1.777, 5.366], [-4.623, 4.438, 5.36], [-1.549, 4.431, 7.216], [-1.541, -0.871, 7.217], [-6.136, 1.773, 7.216], [-6.146, -3.535, 7.252], [-4.629, 4.438, 7.253], [-4.602, -0.897, 7.253], [-3.075, 1.777, 7.26], [-7.675, 2.667, 7.82], [-3.084, 5.34, 7.821], [-6.157, -0.011, 7.819], [-1.543, 2.663, 7.912], [-4.607, 2.662, 7.913], [-3.075, 0.008, 7.916], [-4.614, -2.661, 7.938], [-7.66, 2.662, 9.686], [-6.171, -0.022, 9.686], [-3.088, 5.356, 9.689], [-1.5, 2.686, 9.779], [-4.653, 2.692, 9.78], [-3.079, -0.045, 9.786], [-4.617, -2.661, 9.899], [-6.137, 1.729, 10.322], [-1.586, 4.453, 10.324], [-1.503, -0.85, 10.327], [-6.181, -3.59, 10.458], [-4.568, 4.438, 10.458], [-4.637, -0.843, 10.461], [-3.074, 1.783, 11.13], [-1.535, 6.238, 12.336], [-3.363, 4.549, 12.622], [-0.554, 0.667, 12.629], [-5.319, 0.16, 12.623], [-0.926, 3.485, 13.294], [-5.622, 2.809, 13.294], [-2.687, -0.92, 13.296], [-3.084, 1.791, 14.239], [-4.618, -2.646, 14.349], [-1.545, 6.234, 14.566], [-3.562, 4.444, 15.229], [-5.135, 0.048, 15.233], [-0.535, 0.888, 15.235], [-1.025, 3.548, 16.174], [-2.586, -0.871, 16.18], [-5.628, 2.703, 16.169], [-4.611, -2.631, 17.105], [-1.55, 6.236, 17.194], [-3.074, 1.784, 17.048], [-3.602, 4.477, 18.137], [-5.139, 0.016, 18.074], [-0.495, 0.894, 18.094], [-1.067, 3.56, 18.95], [-2.547, -0.858, 18.996], [-5.605, 2.707, 18.932]]}, "structure_relaxed_in_r2scan": {"lattice_angstrom": [[-1.538, 7.991, 0.0], [-6.152, -5.327, 0.0], [2.164, 4.375, 33.261]], "species": ["Ru", "Ru", "Ru", "Zr", "Zr", "Zr", "Ru", "Ru", "Ru", "Si", "Zr", "Zr", "Si", "Si", "Si", "Si", "Si", "C", "C", "C", "C", "C", "C", "C", "Si", "Si", "Si", "Si", "Si", "Si", "Si", "C", "C", "C", "C", "C", "C", "C", "Si", "Si", "Si", "Si", "Si", "Si", "Si", "C", "C", "C", "C", "C", "C", "C", "Si", "Si", "Si", "Si", "Si", "Si", "Si", "C", "C", "C", "C", "C", "C", "C", "Si", "Si", "Si", "Si", "Si", "Si", "Si", "C", "C", "C", "C", "C", "C", "C", "Si", "Si", "Si", "Si", "Si", "Si", "Si", "C", "C", "C", "C", "C", "C", "C", "Si", "Si", "Si", "Si", "Si", "Si", "Si", "C", "C", "C", "C", "C", "C", "C", "Si", "Si", "Si", "Si", "Si", "Si", "Si", "C", "C", "C", "C", "C", "C", "C", "Si", "Si", "Si", "Si", "Si", "Si", "Zr", "Si", "Ru", "Ru", "Ru", "Zr", "Zr", "Zr", "Ru", "Ru", "Ru", "Zr", "Zr", "Zr", "Ru", "Ru", "Ru", "Zr", "Zr", "Zr", "Ru", "Ru", "Ru", "Zr", "Zr", "Zr"], "cartesian_positions_angstrom": [[-5.234, -2.573, -13.451], [-2.194, 6.325, -13.321], [-3.71, 1.835, -13.285], [-1.146, 0.94, -12.457], [-4.091, 4.487, -12.4], [-5.856, 0.246, -12.304], [-1.584, 3.495, -11.618], [-3.368, -0.861, -11.543], [-6.319, 3.148, -11.27], [-5.284, -2.387, -11.144], [-3.317, 1.815, -10.28], [-2.741, 6.688, -10.161], [-4.77, 4.48, -9.828], [-0.391, 1.46, -9.76], [-0.979, 4.604, -9.688], [-6.089, 1.517, -9.615], [-4.698, -0.54, -9.602], [-3.091, 1.775, -7.927], [-6.185, -3.564, -7.903], [-4.654, 4.46, -7.934], [-1.51, -0.902, -7.902], [-1.489, 4.445, -7.866], [-4.591, -0.864, -7.775], [-6.141, 1.76, -7.769], [-1.578, 0.87, -7.277], [-3.071, 3.533, -7.329], [-3.038, -1.758, -7.263], [-6.176, 3.555, -7.259], [-6.132, -1.796, -7.219], [-1.547, 6.222, -7.202], [-4.574, 0.921, -7.18], [-1.544, 0.885, -5.36], [-3.08, 3.56, -5.394], [-6.15, -1.787, -5.338], [-1.539, 6.21, -5.323], [-3.07, -1.779, -5.358], [-4.606, 0.891, -5.308], [-6.157, 3.558, -5.36], [-6.16, -3.56, -4.723], [-1.544, 4.434, -4.726], [-4.608, -0.893, -4.719], [-6.15, 1.777, -4.718], [-1.54, -0.887, -4.721], [-3.069, 1.784, -4.726], [-4.611, 4.442, -4.735], [-6.152, -3.552, -2.836], [-1.538, 4.44, -2.836], [-4.614, -0.888, -2.836], [-6.152, 1.776, -2.836], [-1.538, -0.888, -2.836], [-3.076, 1.776, -2.836], [-4.614, 4.44, -2.836], [-4.614, -2.664, -2.205], [-6.152, 0.0, -2.205], [-3.076, 0.0, -2.205], [-4.614, 2.664, -2.205], [0.0, 0.0, -2.205], [-1.538, 2.664, -2.205], [-3.076, 5.327, -2.205], [-4.614, -2.664, -0.312], [-6.152, 0.0, -0.312], [-3.076, 0.0, -0.312], [-4.614, 2.664, -0.312], [0.0, 0.0, -0.312], [-1.538, 2.664, -0.312], [-3.076, 5.327, -0.312], [-6.152, -3.552, 0.312], [-1.538, 4.44, 0.312], [-4.614, -0.888, 0.312], [-6.152, 1.776, 0.312], [-1.538, -0.888, 0.312], [-3.076, 1.776, 0.312], [-4.614, 4.44, 0.312], [-6.152, -3.552, 2.199], [-1.538, 4.44, 2.199], [-4.614, -0.888, 2.199], [-6.152, 1.776, 2.199], [-1.538, -0.888, 2.199], [-3.076, 1.776, 2.199], [-4.614, 4.44, 2.199], [-1.538, 0.888, 2.83], [-3.076, 3.552, 2.83], [-6.152, -1.776, 2.83], [-1.538, 6.215, 2.83], [-3.076, -1.776, 2.83], [-4.614, 0.888, 2.83], [-6.152, 3.552, 2.83], [-1.535, 0.894, 4.726], [-3.082, 3.548, 4.726], [-6.147, -1.776, 4.722], [-1.537, 6.215, 4.719], [-3.074, -1.78, 4.721], [-4.608, 0.882, 4.726], [-6.154, 3.551, 4.721], [-6.147, -3.545, 5.359], [-1.539, 4.433, 5.338], [-4.605, -0.897, 5.358], [-6.145, 1.773, 5.34], [-1.539, -0.884, 5.34], [-3.075, 1.774, 5.364], [-4.623, 4.437, 5.357], [-1.543, 4.429, 7.213], [-1.542, -0.878, 7.218], [-6.14, 1.774, 7.217], [-6.147, -3.541, 7.255], [-4.627, 4.438, 7.252], [-4.602, -0.898, 7.253], [-3.075, 1.777, 7.266], [-7.68, 2.663, 7.828], [-3.08, 5.33, 7.819], [-6.151, -0.01, 7.82], [-1.538, 2.664, 7.904], [-4.613, 2.663, 7.902], [-3.073, 0.002, 7.906], [-4.615, -2.663, 7.944], [-7.68, 2.658, 9.699], [-6.161, -0.006, 9.687], [-3.079, 5.339, 9.686], [-1.478, 2.692, 9.788], [-4.67, 2.71, 9.788], [-3.085, -0.051, 9.799], [-4.618, -2.653, 9.914], [-6.155, 1.739, 10.327], [-1.565, 4.469, 10.324], [-1.51, -0.879, 10.323], [-6.17, -3.593, 10.51], [-4.575, 4.455, 10.495], [-4.645, -0.838, 10.499], [-3.075, 1.798, 11.046], [-1.587, 6.306, 12.348], [-3.422, 4.604, 12.679], [-0.542, 0.747, 12.71], [-5.361, 0.162, 12.669], [-0.967, 3.535, 13.292], [-5.668, 2.855, 13.277], [-2.714, -0.878, 13.276], [-3.1, 1.817, 14.356], [-4.641, -2.61, 14.462], [-1.565, 6.262, 14.608], [-3.6, 4.476, 15.274], [-5.156, 0.07, 15.269], [-0.551, 0.922, 15.296], [-1.038, 3.595, 16.231], [-2.589, -0.854, 16.228], [-5.66, 2.712, 16.221], [-4.625, -2.606, 17.117], [-1.556, 6.251, 17.238], [-3.095, 1.804, 17.057], [-3.604, 4.483, 18.141], [-5.127, 0.033, 18.089], [-0.519, 0.912, 18.097], [-1.071, 3.56, 18.969], [-2.561, -0.836, 19.012], [-5.598, 2.727, 18.939]]}}, {"contact_face": "(111)", "contact_strains_percent": [0.1, 0.1], "area_angstrom2": 73.7, "formula": "C71Ru24Si76Zr27", "electron_barrier_eV": 1.7, "hole_barrier_eV": 1.44, "interface_energy_J_per_m2": 1.87, "rough_electron_barrier_at_the_opposite_face_eV": 1.9, "k_mesh": [4, 4, 1], "largest_force_eV_per_angstrom": 0.093, "relaxation_settled": true, "thickest_mixed_layer_angstrom": 0.0, "contact_atoms": 51, "contact_atoms_over_3.6_angstrom_from_the_semiconductors": 30, "structure_from_the_learned_potential": {"lattice_angstrom": [[9.227, 0.0, 0.0], [-4.614, 7.991, 0.0], [1.543, -1.143, 33.668]], "species": ["Ru", "Ru", "Ru", "Ru", "Zr", "Zr", "Zr", "Zr", "Ru", "Ru", "Ru", "Ru", "Zr", "Zr", "Zr", "Si", "Si", "Si", "Si", "Si", "Si", "C", "C", "C", "C", "C", "C", "C", "C", "C", "Si", "Si", "Si", "Si", "Si", "Si", "Si", "Si", "Si", "C", "C", "C", "C", "C", "C", "C", "C", "C", "Si", "Si", "Si", "Si", "Si", "Si", "Si", "Si", "Si", "C", "C", "C", "C", "C", "C", "C", "C", "C", "Si", "Si", "Si", "Si", "Si", "Si", "Si", "Si", "Si", "C", "C", "C", "C", "C", "C", "C", "C", "C", "Si", "Si", "Si", "Si", "Si", "Si", "Si", "Si", "Si", "C", "C", "C", "C", "C", "C", "C", "C", "C", "Si", "Si", "Si", "Si", "Si", "Si", "Si", "Si", "Si", "C", "C", "C", "C", "C", "C", "C", "C", "C", "Si", "Si", "Si", "Si", "Si", "Si", "Si", "Si", "Si", "C", "C", "C", "C", "C", "C", "C", "C", "C", "Si", "Si", "Si", "Si", "Si", "Si", "Si", "Si", "Si", "C", "Si", "C", "C", "C", "C", "C", "C", "C", "Si", "Si", "Si", "Si", "Si", "Si", "Zr", "Zr", "Zr", "Zr", "Ru", "Ru", "Ru", "Ru", "Zr", "Zr", "Zr", "Zr", "Ru", "Ru", "Ru", "Ru", "Zr", "Zr", "Zr", "Zr", "Ru", "Ru", "Ru", "Ru", "Zr", "Zr", "Zr", "Zr", "Ru", "Ru", "Ru", "Ru", "Zr", "Zr", "Zr", "Zr"], "cartesian_positions_angstrom": [[6.151, 3.828, -13.343], [3.883, 7.86, -13.307], [-0.808, 7.861, -13.305], [1.535, 3.822, -13.166], [1.537, 6.496, -12.544], [-3.077, 6.464, -12.417], [3.944, 2.532, -12.091], [-0.866, 2.53, -12.089], [6.151, 0.942, -11.62], [3.855, 5.347, -11.496], [-0.784, 5.348, -11.491], [1.541, 0.995, -11.299], [3.478, 7.641, -10.286], [-0.394, 7.645, -10.284], [1.536, 4.407, -10.213], [-3.067, 6.957, -9.834], [6.148, 2.284, -9.747], [4.453, 4.031, -9.683], [-1.383, 4.03, -9.681], [2.794, 2.08, -9.583], [0.282, 2.08, -9.584], [3.08, 7.136, -7.964], [-0.006, 7.137, -7.963], [-3.076, 7.054, -7.922], [6.15, 1.819, -7.881], [1.538, 4.456, -7.862], [4.592, 4.41, -7.836], [-1.517, 4.41, -7.835], [0.017, 1.762, -7.778], [3.056, 1.761, -7.778], [1.537, 6.254, -7.355], [4.565, 6.217, -7.305], [-1.49, 6.217, -7.304], [4.628, 0.875, -7.264], [7.673, 0.875, -7.265], [3.032, 3.572, -7.199], [0.044, 3.573, -7.199], [6.151, 3.563, -7.197], [1.537, 0.837, -7.205], [1.538, 6.227, -5.389], [4.62, 0.891, -5.358], [3.07, 3.551, -5.319], [4.61, 6.214, -5.381], [7.683, 0.891, -5.358], [6.152, 3.557, -5.325], [-1.533, 6.213, -5.38], [1.538, 0.864, -5.329], [0.006, 3.551, -5.318], [3.069, 7.102, -4.746], [6.152, 1.774, -4.722], [4.609, 4.445, -4.722], [-3.076, 7.082, -4.73], [-0.004, 1.769, -4.723], [-1.533, 4.445, -4.722], [0.007, 7.102, -4.745], [3.08, 1.769, -4.723], [1.538, 4.459, -4.727], [3.076, 7.103, -2.836], [6.152, 1.776, -2.836], [4.614, 4.44, -2.836], [-3.076, 7.103, -2.836], [0.0, 1.776, -2.836], [-1.538, 4.44, -2.836], [0.0, 7.103, -2.836], [3.076, 1.776, -2.836], [1.538, 4.44, -2.836], [0.0, 0.0, -2.205], [7.69, 2.664, -2.205], [6.152, 5.327, -2.205], [-1.538, 7.991, -2.205], [1.538, 2.664, -2.205], [0.0, 5.327, -2.205], [1.538, 7.991, -2.205], [4.614, 2.664, -2.205], [3.076, 5.327, -2.205], [0.0, 0.0, -0.312], [7.69, 2.664, -0.312], [6.152, 5.327, -0.312], [-1.538, 7.991, -0.312], [1.538, 2.664, -0.312], [0.0, 5.327, -0.312], [1.538, 7.991, -0.312], [4.614, 2.664, -0.312], [3.076, 5.327, -0.312], [3.076, 7.103, 0.312], [6.152, 1.776, 0.312], [4.614, 4.44, 0.312], [-3.076, 7.103, 0.312], [0.0, 1.776, 0.312], [-1.538, 4.44, 0.312], [0.0, 7.103, 0.312], [3.076, 1.776, 0.312], [1.538, 4.44, 0.312], [3.076, 7.103, 2.199], [6.152, 1.776, 2.199], [4.614, 4.44, 2.199], [-3.076, 7.103, 2.199], [0.0, 1.776, 2.199], [-1.538, 4.44, 2.199], [0.0, 7.103, 2.199], [3.076, 1.776, 2.199], [1.538, 4.44, 2.199], [1.538, 6.215, 2.83], [4.614, 0.888, 2.83], [3.076, 3.552, 2.83], [4.614, 6.215, 2.83], [7.69, 0.888, 2.83], [6.152, 3.552, 2.83], [-1.538, 6.215, 2.83], [1.538, 0.888, 2.83], [0.0, 3.552, 2.83], [1.537, 6.22, 4.722], [4.625, 0.89, 4.728], [3.076, 3.57, 4.7], [4.616, 6.22, 4.722], [7.69, 0.893, 4.73], [6.163, 3.545, 4.733], [-1.537, 6.208, 4.743], [1.528, 0.89, 4.727], [-0.01, 3.545, 4.733], [3.076, 7.113, 5.345], [6.165, 1.774, 5.383], [4.627, 4.439, 5.328], [-3.078, 7.102, 5.354], [-0.012, 1.774, 5.383], [-1.537, 4.429, 5.4], [0.004, 7.102, 5.355], [3.077, 1.794, 5.288], [1.525, 4.439, 5.328], [3.076, 1.824, 7.135], [1.517, 4.438, 7.199], [4.636, 4.438, 7.199], [3.077, 7.107, 7.22], [-3.075, 7.102, 7.258], [0.0, 7.102, 7.259], [6.166, 1.764, 7.304], [-0.014, 1.764, 7.303], [-1.537, 4.429, 7.32], [3.076, 5.312, 7.745], [3.076, 0.045, 7.749], [1.542, 2.67, 7.831], [4.611, 2.67, 7.831], [4.615, 7.959, 7.931], [1.539, 7.959, 7.931], [0.013, 5.331, 7.933], [6.14, 5.33, 7.932], [7.69, 2.657, 8.02], [3.076, 5.252, 9.561], [3.077, 1.17, 9.774], [1.625, 2.525, 9.74], [4.528, 2.525, 9.74], [0.065, 5.26, 9.791], [6.085, 5.262, 9.79], [1.547, 7.9, 9.791], [4.605, 7.898, 9.791], [7.689, 2.631, 10.016], [1.631, 4.395, 10.353], [4.519, 4.395, 10.354], [3.076, 6.945, 10.359], [-1.539, 4.672, 10.491], [0.179, 1.592, 10.508], [5.977, 1.594, 10.507], [0.384, 6.878, 11.48], [-3.46, 6.874, 11.48], [3.076, 2.442, 11.934], [-1.536, 2.687, 12.264], [3.081, 5.354, 12.539], [-1.537, 5.325, 12.914], [5.42, 1.382, 12.953], [0.735, 1.379, 12.954], [3.08, 7.909, 13.62], [0.813, 4.124, 13.676], [5.343, 4.123, 13.679], [-1.535, 7.978, 13.842], [0.787, 6.692, 14.642], [-3.859, 6.692, 14.642], [3.077, 2.717, 14.691], [-1.536, 2.703, 14.845], [-1.533, 5.351, 15.677], [0.748, 1.369, 15.659], [3.078, 5.383, 15.588], [5.413, 1.369, 15.658], [0.789, 4.043, 16.582], [3.079, 0.037, 16.584], [5.368, 4.044, 16.58], [7.693, 0.02, 16.579], [-3.833, 6.705, 17.563], [-1.534, 2.695, 17.551], [0.766, 6.705, 17.564], [3.08, 2.696, 17.541], [-1.534, 5.368, 18.475], [0.794, 1.373, 18.528], [3.079, 5.357, 18.457], [5.364, 1.373, 18.528], [7.695, 0.087, 19.406], [5.402, 3.975, 19.409], [3.081, 0.092, 19.532], [0.759, 3.975, 19.411]]}, "structure_relaxed_in_r2scan": {"lattice_angstrom": [[9.227, 0.0, 0.0], [-4.614, 7.991, 0.0], [1.545, -1.136, 33.647]], "species": ["Ru", "Ru", "Ru", "Ru", "Zr", "Zr", "Zr", "Zr", "Ru", "Ru", "Ru", "Ru", "Zr", "Zr", "Zr", "Si", "Si", "Si", "Si", "Si", "Si", "C", "C", "C", "C", "C", "C", "C", "C", "C", "Si", "Si", "Si", "Si", "Si", "Si", "Si", "Si", "Si", "C", "C", "C", "C", "C", "C", "C", "C", "C", "Si", "Si", "Si", "Si", "Si", "Si", "Si", "Si", "Si", "C", "C", "C", "C", "C", "C", "C", "C", "C", "Si", "Si", "Si", "Si", "Si", "Si", "Si", "Si", "Si", "C", "C", "C", "C", "C", "C", "C", "C", "C", "Si", "Si", "Si", "Si", "Si", "Si", "Si", "Si", "Si", "C", "C", "C", "C", "C", "C", "C", "C", "C", "Si", "Si", "Si", "Si", "Si", "Si", "Si", "Si", "Si", "C", "C", "C", "C", "C", "C", "C", "C", "C", "Si", "Si", "Si", "Si", "Si", "Si", "Si", "Si", "Si", "C", "C", "C", "C", "C", "C", "C", "C", "C", "Si", "Si", "Si", "Si", "Si", "Si", "Si", "Si", "Si", "C", "Si", "C", "C", "C", "C", "C", "C", "C", "Si", "Si", "Si", "Si", "Si", "Si", "Zr", "Zr", "Zr", "Zr", "Ru", "Ru", "Ru", "Ru", "Zr", "Zr", "Zr", "Zr", "Ru", "Ru", "Ru", "Ru", "Zr", "Zr", "Zr", "Zr", "Ru", "Ru", "Ru", "Ru", "Zr", "Zr", "Zr", "Zr", "Ru", "Ru", "Ru", "Ru", "Zr", "Zr", "Zr", "Zr"], "cartesian_positions_angstrom": [[6.154, 3.844, -13.367], [3.858, 7.874, -13.332], [-0.767, 7.866, -13.336], [1.544, 3.859, -13.211], [1.547, 6.49, -12.515], [-3.072, 6.47, -12.414], [3.964, 2.557, -12.053], [-0.894, 2.558, -12.042], [6.14, 0.945, -11.638], [3.863, 5.434, -11.48], [-0.774, 5.421, -11.496], [1.551, 0.963, -11.298], [3.444, 7.688, -10.204], [-0.379, 7.665, -10.211], [1.538, 4.459, -10.164], [-3.093, 6.985, -9.816], [6.157, 2.314, -9.781], [4.458, 4.064, -9.688], [-1.392, 4.077, -9.691], [2.777, 2.117, -9.594], [0.305, 2.116, -9.596], [3.077, 7.142, -7.948], [0.001, 7.138, -7.951], [-3.079, 7.064, -7.918], [6.152, 1.832, -7.902], [1.538, 4.453, -7.86], [4.593, 4.411, -7.838], [-1.516, 4.417, -7.841], [0.023, 1.768, -7.792], [3.056, 1.767, -7.792], [1.54, 6.254, -7.339], [4.563, 6.218, -7.297], [-1.488, 6.222, -7.298], [4.632, 0.884, -7.268], [7.674, 0.888, -7.265], [3.036, 3.573, -7.188], [0.04, 3.574, -7.191], [6.154, 3.565, -7.194], [1.539, 0.847, -7.206], [1.538, 6.227, -5.382], [4.625, 0.896, -5.359], [3.072, 3.55, -5.313], [4.613, 6.214, -5.375], [7.682, 0.894, -5.358], [6.152, 3.564, -5.321], [-1.536, 6.214, -5.375], [1.538, 0.87, -5.331], [0.007, 3.552, -5.315], [3.07, 7.103, -4.742], [6.153, 1.781, -4.722], [4.609, 4.448, -4.719], [-3.075, 7.09, -4.729], [-0.005, 1.771, -4.721], [-1.532, 4.448, -4.72], [0.006, 7.104, -4.743], [3.082, 1.769, -4.721], [1.539, 4.46, -4.721], [3.076, 7.103, -2.836], [6.152, 1.776, -2.836], [4.614, 4.44, -2.836], [-3.076, 7.103, -2.836], [0.0, 1.776, -2.836], [-1.538, 4.44, -2.836], [0.0, 7.103, -2.836], [3.076, 1.776, -2.836], [1.538, 4.44, -2.836], [0.0, 0.0, -2.205], [7.69, 2.664, -2.205], [6.152, 5.327, -2.205], [-1.538, 7.991, -2.205], [1.538, 2.664, -2.205], [0.0, 5.327, -2.205], [1.538, 7.991, -2.205], [4.614, 2.664, -2.205], [3.076, 5.327, -2.205], [0.0, 0.0, -0.312], [7.69, 2.664, -0.312], [6.152, 5.327, -0.312], [-1.538, 7.991, -0.312], [1.538, 2.664, -0.312], [0.0, 5.327, -0.312], [1.538, 7.991, -0.312], [4.614, 2.664, -0.312], [3.076, 5.327, -0.312], [3.076, 7.103, 0.312], [6.152, 1.776, 0.312], [4.614, 4.44, 0.312], [-3.076, 7.103, 0.312], [0.0, 1.776, 0.312], [-1.538, 4.44, 0.312], [0.0, 7.103, 0.312], [3.076, 1.776, 0.312], [1.538, 4.44, 0.312], [3.076, 7.103, 2.199], [6.152, 1.776, 2.199], [4.614, 4.44, 2.199], [-3.076, 7.103, 2.199], [0.0, 1.776, 2.199], [-1.538, 4.44, 2.199], [0.0, 7.103, 2.199], [3.076, 1.776, 2.199], [1.538, 4.44, 2.199], [1.538, 6.215, 2.83], [4.614, 0.888, 2.83], [3.076, 3.552, 2.83], [4.614, 6.215, 2.83], [7.69, 0.888, 2.83], [6.152, 3.552, 2.83], [-1.538, 6.215, 2.83], [1.538, 0.888, 2.83], [0.0, 3.552, 2.83], [1.535, 6.218, 4.724], [4.624, 0.888, 4.727], [3.076, 3.566, 4.699], [4.616, 6.218, 4.723], [7.69, 0.888, 4.73], [6.163, 3.541, 4.732], [-1.536, 6.207, 4.74], [1.527, 0.889, 4.726], [-0.01, 3.541, 4.731], [3.075, 7.109, 5.348], [6.164, 1.771, 5.381], [4.628, 4.435, 5.328], [-3.076, 7.102, 5.354], [-0.012, 1.772, 5.382], [-1.537, 4.429, 5.394], [0.001, 7.101, 5.357], [3.076, 1.792, 5.288], [1.524, 4.435, 5.329], [3.076, 1.821, 7.131], [1.517, 4.428, 7.202], [4.633, 4.43, 7.199], [3.078, 7.106, 7.225], [-3.075, 7.1, 7.254], [-0.0, 7.101, 7.26], [6.163, 1.763, 7.305], [-0.012, 1.762, 7.306], [-1.539, 4.427, 7.318], [3.075, 5.309, 7.742], [3.074, 0.046, 7.757], [1.545, 2.66, 7.841], [4.606, 2.661, 7.839], [4.618, 7.957, 7.928], [1.538, 7.958, 7.928], [0.012, 5.329, 7.928], [6.137, 5.33, 7.926], [7.689, 2.654, 8.008], [3.074, 5.249, 9.556], [3.075, 1.128, 9.828], [1.626, 2.508, 9.753], [4.524, 2.507, 9.75], [0.059, 5.25, 9.8], [6.086, 5.249, 9.794], [1.547, 7.903, 9.807], [4.609, 7.899, 9.804], [7.688, 2.627, 10.033], [1.637, 4.384, 10.349], [4.514, 4.383, 10.342], [3.079, 6.93, 10.377], [-1.543, 4.66, 10.506], [0.175, 1.591, 10.533], [5.974, 1.597, 10.532], [0.4, 6.851, 11.47], [-3.471, 6.845, 11.475], [3.081, 2.458, 11.931], [-1.537, 2.684, 12.277], [3.081, 5.351, 12.532], [-1.528, 5.326, 12.942], [5.418, 1.409, 12.997], [0.741, 1.416, 12.995], [3.075, 7.91, 13.68], [0.823, 4.134, 13.718], [5.34, 4.135, 13.725], [-1.528, 8.008, 13.83], [0.772, 6.721, 14.71], [-3.843, 6.718, 14.7], [3.079, 2.719, 14.762], [-1.53, 2.715, 14.871], [-1.532, 5.376, 15.7], [0.766, 1.38, 15.687], [3.079, 5.389, 15.646], [5.4, 1.388, 15.694], [0.788, 4.059, 16.596], [3.083, 0.058, 16.624], [5.38, 4.056, 16.6], [7.696, 0.035, 16.59], [-3.818, 6.726, 17.583], [-1.524, 2.712, 17.548], [0.757, 6.725, 17.58], [3.08, 2.707, 17.553], [-1.533, 5.395, 18.469], [0.794, 1.388, 18.516], [3.086, 5.371, 18.416], [5.374, 1.386, 18.516], [7.697, 0.098, 19.387], [5.41, 3.996, 19.404], [3.085, 0.123, 19.558], [0.761, 3.999, 19.409]]}}], "notes_on_the_results": {"notes": ["the search could add or remove atoms at the chemical potentials given, as if from a reservoir, and the interface energy includes what that gained; had the two crystals been their only source, with pure elements left over, the same cells would give 2.26 J/m², or less if those elements reacted in turn"]}, "run_times": ["structure search with the learned potential PET-MAD, 2 runs (154 to 198 atoms): 817 to 1,043 s each on 16 vCPUs (AMD EPYC).", "r²SCAN relaxation in our DFT code, 2 runs (154 to 198 atoms): 182 to 301 s each on 16 vCPUs (AMD EPYC, Intel Xeon).", "r²SCAN single point in our DFT code (154 atoms): 412 s on 16 vCPUs (AMD EPYC).", "r²SCAN single point in our DFT code (198 atoms): 184 s on 16 vCPUs (AMD EPYC)."]}